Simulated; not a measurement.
{"formula": "Cu5Ga3", "space_group": "Cmcm", "property": "optical response and colour of a metal", "method": {"name": "r²SCAN", "program": "dft", "known_error": "In our tests on 21 metals, its reflectance near 633 nm missed the measured one by 4 percentage points in the median, but by 19 to 28 in copper, TiN and AuAl₂, and in an earlier test by 38 in VN."}, "notes": ["The spectrum is that of independent particles, without local fields or spin–orbit coupling. The free electrons' damping isn't calculated, but taken as 0.1 eV. The transitions between bands are smeared by 0.1 eV, and their lifetimes, which would smooth peaks and dips, are left out.", "A reflectance is a flat surface's at normal incidence, and the colour is that of its mirror reflection in daylight. They and ε are means over polarisations. The film is free-standing and has that mean ε, and the sunlight is AM1.5G. The sphere is far smaller than the wavelength, and a value for a range is a mean over photon energy.", "r²SCAN puts the filled d bands of Cu too high, so any transitions from them begin too low, in a true metal by some tenths of an eV.", "The lowest plasmon is taken as the first energy at which ε₁ rises through zero with an ε₂ under 2, or under 5 if that zero is sharp. The strongest peak of energy loss can lie far higher. Over 8 eV ε₁ often grazes zero, so the plasmon can be many eV wide, and another zero could have counted. Its energy hasn't been tested against measurement."], "structure": {"cell": {"a": 8.167, "b": 6.089, "c": 8.167}, "sites": [["Cu", "4c", 0, 0.029, 0.25], ["Cu", "8f", 0, 0.2793, 0.522], ["Cu", "8g", 0.2289, 0.7424, 0.25], ["Ga", "4c", 0, 0.4541, 0.25], ["Ga", "8e", 0.2249, 0, 0]], "relaxed_in": "r²SCAN", "starting_structure": "a calculated one from the Alexandria database"}, "values": {"unscreened_plasma_energy_of_free_electrons_eV": 7.02, "least_unscreened_plasma_energy_over_polarisations_eV": 6.21, "polarisation_of_plasmon_and_onset": "along c", "lowest_plasmon_eV": 14.41, "interband_onset_eV": null, "reflectance_percent": {"450 nm": 66, "550 nm": 70, "633 nm": 70, "650 nm": 70}, "permittivity_at_633_nm": {"ε1": -15, "ε2": 25}, "interband_ε2": {"0.5 eV": 71, "0.75 eV": 42, "1 eV": 27, "1.25 eV": 27, "1.5 eV": 29, "2 eV": 23, "3 eV": 11, "5 eV": 7.6}, "plasmonic_quality_−ε1/ε2_at_633_nm": 0.62, "colour_CIELAB": {"L*": 87, "a*": -1, "b*": 3, "C*": 3}, "sunlight_absorbed_by_an_opaque_piece_percent": 27, "daylight_through_a_10_nm_film_percent": 18, "width_of_hyperbolic_range_eV": 0.0, "absorption_of_a_small_sphere_in_water_um2_per_um3": {"400 to 700 nm": 14, "700 to 1350 nm": 3.5}, "mean_interband_ε2_from_800_to_2500_nm": 36}, "ground_state": {"method": "r²SCAN", "program": "dft", "energy_above_hull_meV_per_atom": 53, "magnetic_order": "none"}, "notes_on_the_results": {"notes": ["The free electrons' plasma energy is 7.02 eV (7.2 along a, 6.2 along b and 7.6 along c). The plasmon is given for light polarised along c, where the crystal conducts best. With the transitions between bands, the lowest plasmon lies at 14.41 eV, where that polarisation's ε₁ rises through zero and ε₂, with the free electrons' part, is 0.82.", "For light polarised along c, the ε₂ of the transitions between bands is already over 1 at 0.3 eV, the lowest energy that is looked at, so no onset is given. A clear window, in which it stays under 1 just above the plasmon, is looked for only where the plasmon lies under 5 eV.", "At 633 nm, depending on the polarisation, it reflects 71% along a, 72% along b and 69% along c, a contrast of 3 points.", "The absorption of a small sphere of it in water has no strong, clear peak between 0.5 and 5 eV, but rises to 69 μm² per μm³ by 5 eV. The sphere's plasmon needs ε₁ near −3.5 and a small ε₂."]}, "run_times": {"this_property": ["r²SCAN single point with independent-particle optics (16 atoms, 294 k-points, 147-point k-mesh for the optics, 201 bands, k·p interpolation between the k-points): 2.4 min on 4 vCPUs (AMD EPYC)."]}}